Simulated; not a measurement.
{"formula": "Eu2YbCoC4", "space_group": "C2/m", "property": "relaxed structure and formation energy", "method": {"name": "r²SCAN", "program": "our DFT code", "known_error": "On magnetic metals in our tests, it missed measured formation enthalpies by 0.08 eV per atom and volumes by 2% on average. Its competing phases and elements may have used any of our builds. Put on one zero, their energies agreed within 0.13 meV per atom in nine of ten, but about one magnetic run in fifty ended in another state."}, "notes": ["The values with spin–orbit coupling rest on a further run, with no atom moved and the spins started along c. All the others leave it out. In our tests on six compounds, our DFT code and VASP differed by 0.01 eV per atom on average in the coupling's effect on the formation energy.", "The hull is built from a list of measured and predicted phases of these elements, in the same method. Most of those were relaxed by a learned potential and then loosely by DFT, which in a few left the potential's cell as it was.", "In our tests the cohesive energies of 22 transition metals missed by 0.4 eV per atom on average, and a compound carries its elements' errors in proportion.", "The states at the Fermi level are averaged over about 0.1 eV.", "A label such as C1 counts that element's sites, in the structure's order.", "Our list of phases has no other structure of this formula, so none was compared.", "r²SCAN can give a metal moments that are too large, or that the real one lacks, and can choose the wrong order."], "caution": "Some of these results are doubtful; see the notes after them.", "structure": {"cell": {"a": 16.503, "b": 3.638, "c": 4.235, "beta": 97.74}, "sites": [["Eu", "4i", 0.1744, 0, 0.7182], ["Yb", "2a", 0, 0, 0], ["Co", "2d", 0, 0.5, 0.5], ["C", "4i", 0.3329, 0, 0.7702], ["C", "4i", 0.4057, 0, 0.6775]], "relaxed_in": "r²SCAN", "before_relaxation": {"source": "a calculated one from the Open Quantum Materials Database", "space_group": "C2/m", "cell": {"a": 16.886, "b": 3.713, "c": 3.982, "beta": 94.33}, "sites": [["Eu", "4i", 0.1728, 0, 0.7426], ["Yb", "2a", 0, 0, 0], ["Co", "2d", 0, 0.5, 0.5], ["C", "4i", 0.3276, 0, 0.7462], ["C", "4i", 0.4019, 0, 0.6772]]}}, "values": {"formation_energy_eV_per_atom": -0.209, "energy_above_hull_meV_per_atom": 42, "cohesive_energy_eV_per_atom": 5.41, "band_gap_eV": 0.0, "states_at_fermi_level_per_eV_per_atom": 0.58, "unenhanced_sommerfeld_coefficient_mJ_per_K2_per_mol_of_atoms": 1.37, "density_g_per_cm3": 7.7, "volume_Å3_per_atom": 15.75, "magnetic_order": "antiferromagnetic", "kind_of_order_is_decided_in_this_method": false, "net_moment_μB_per_formula_unit": 0.0, "formation_energy_with_spin_orbit_eV_per_atom": -0.221, "band_gap_with_spin_orbit_eV": 0.0, "states_at_fermi_level_with_spin_orbit_per_eV_per_atom": 1.02, "dimensions_of_bonding": 3, "is_polar": false, "nearest_neighbours_Å": {"C–C": 1.31, "Co–C": 1.82, "Eu–C": 2.6, "Yb–C": 2.65}, "neighbours": {"Eu": "7 C at 2.60 to 2.84 Å, 1 Yb at 3.26 Å, 2 Co at 3.42 Å and 6 Eu (2 at 3.64, 2 at 3.69 and 2 at 3.77 Å) [2 more C at 3.54 Å]", "Yb": "4 C at 2.65 Å, 4 Co at 2.79 Å and 2 Eu at 3.26 Å [4 more C at 3.34 Å]", "Co": "2 C at 1.82 Å (180° apart) and 4 Yb at 2.79 Å", "C1": "1 C at 1.31 Å and 5 Eu (1 at 2.60, 2 at 2.75 and 2 at 2.84 Å)", "C2": "1 C at 1.31 Å, 1 Co at 1.82 Å (C–C–Co 173°), 2 Yb at 2.65 Å and 2 Eu at 2.70 Å"}, "shortest_distances_of_other_pairs_Å": {"Yb–Yb": 3.64, "Co–Co": 3.64}, "lowest_mixture_of_other_formulas": [{"formula": "YbCoC2", "space_group": "Cc", "share_of_atoms": 0.5, "formation_energy_eV_per_atom": -0.28, "structure_is_by_analogy": true}, {"formula": "Eu2C3", "space_group": "C2/m", "share_of_atoms": 0.417, "formation_energy_eV_per_atom": -0.266, "structure_is_from": "our own calculations"}, {"formula": "Eu", "share_of_atoms": 0.083}], "energy_above_that_mixture_meV_per_atom": 42}, "notes_on_the_results": {"notes": ["DFT reaches this structure both by itself and after a learned potential has taken the relaxation's first steps. No distortion of lower symmetry was looked for, except any that an order of spins or orbitals brings, so the crystal may be unstable against one.", "Through its 7 C, Eu shares faces with 2 Eu, edges with 6 Eu and 1 Yb, and corners with 4 Eu and 2 Yb. Through its 4 C, Yb shares edges with 2 Eu and 2 Yb, and corners with 4 Eu. That count leaves out Co.", "The formation energy is relative to distorted bcc Eu (antiferromagnetic in r²SCAN), fcc Yb, ferromagnetic fcc Co (lower in r²SCAN than its usual form) and graphite.", "r²SCAN puts Eu's filled 4f levels too high, which narrows the gap of a compound of divalent Eu or closes it, and its volume can be 5% too small. It also binds trivalent Eu too weakly, by about 0.6 eV for each Eu atom beyond its usual error, in our test against measurement. r²SCAN binds trivalent Yb too weakly, by about 0.6 eV for each Yb atom beyond its usual error, and divalent YbCl₂ by 0.4, in our tests against measurement. It also puts Yb's filled 4f levels too high, which narrows the gap of a compound of divalent Yb or closes it. r²SCAN puts the magnetic metals Cr, Fe and Co too low in energy beside many of their compounds, so one that has been made can seem unstable, most of all where that element is among its competing phases. In our tests, the formation energies of CoSb, Co₂P, Zr₂Co, HfCo₂, FeGe, FeSi and Cr₃Si lay about 0.1 to 0.2 eV per atom above measured ones, but those of Pt's alloys with Cr or Fe (CrPt₃, FePt, FePt₃ and Fe₃Pt) lay about as far below.", "The magnetic order is undecided, since the lowest states are too close to rank with confidence.", "In its magnetic order, a distortion shifts atoms by up to 0.01 Å, which is averaged out in the structure that is given.", "Spin–orbit coupling's change in the states at the Fermi level is so large that it may come from a sharp peak in the density of states, and is then unreliable."]}, "run_times": {"relaxation_and_ground_state": ["The learned potential PET-OMat, first guess at the structure, which DFT may not use (8 atoms): 13 s on 4 vCPUs (AMD EPYC).", "Our DFT code, r²SCAN single point, 2 runs (8 atoms, spin-polarised): 21 s (80 k-points) and 24 s (72 k-points) on 4 vCPUs (Intel Xeon).", "Our DFT code, r²SCAN single point, 17 runs (spin-polarised): from 13 s (8 atoms, 384 k-points, light settings) to 4.1 min (16 atoms, 400 k-points) on 16 vCPUs (Intel Xeon), summing to 15 min.", "Our DFT code, r²SCAN relaxation, 8 runs (spin-polarised): from 19 s (8 atoms, 320 k-points, 2 steps) to 1.9 min (32 atoms, 80 k-points, 6 steps) on 16 vCPUs (Intel Xeon), summing to 7.8 min.", "Our DFT code, r²SCAN single point, 4 runs (16 atoms, 192 k-points, spin-polarised, light settings): 38 s to 5.1 min each on 16 vCPUs (Intel Xeon), summing to 7.8 min.", "Our DFT code, r²SCAN single point with band energies (16 atoms, 400 k-points, bands at 256 k-points, spin-polarised): 2.6 min on 16 vCPUs (Intel Xeon).", "Our DFT code, r²SCAN single point with density of states (16 atoms, 80 k-points, 640-point k-mesh for the density of states, spin-polarised): 2.6 min on 16 vCPUs (Intel Xeon).", "Our DFT code, r²SCAN+SOC single point with density of states (16 atoms, 80 k-points, 640-point k-mesh for the density of states): 2.4 min on 16 vCPUs (Intel Xeon).", "Together these used 10 vCPU-hours."]}}